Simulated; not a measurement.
{"material": "amorphous Ge₂₉In₁₉As₁₀Te₄₂", "family": "selector and phase-change alloys", "design": {"base": "Te", "second": "In", "second_percent": 19, "third": "Ge", "third_percent": 29, "fourth": "As", "fourth_percent": 10}, "nominal_atomic_percent": {"As": 10.0, "Ge": 29.0, "In": 19.0, "Te": 42.0}, "method": "One cell of this glass, which learned potentials quenched from the melt and DFT then relaxed. One cell's values scatter about the glass's. The melts were cooled under a load, which was chosen to bring six trial glasses near their measured densities. So fast a quench leaves more disorder than a real glass has, and the composition may really crystallise or unmix. VASP then calculated the cells in r²SCAN+rVV10 at one k-point, without spin. A cell counts as relaxed if no force is over 0.15 eV/Å. A learned potential proposes how the ions follow a strain or a field, and directions in which it slides are pinned. That can leave one cell's modulus a fifth too high. The moduli are Voigt's averages, an upper bound. Neighbours are counted within 0.4 Å of the sum of their covalent radii but not across four-membered rings, and their means are over the atoms. The mean bond length averages each kind of bond's median. The formation energy is from the elements' crystals and molecules, whose runs had their own cutoff and k-meshes, with no correction. The electrons' responses are plain r²SCAN's. The spectrum is of independent electrons on a finer mesh, with the empty bands raised by HSE06's shift. Tauc's line is fitted where α is 100,000 to 400,000 per cm. The index is at 1550 nm, from that spectrum alone. The index leaves out the defects' absorption, below the Tauc gap or under 0.25 eV in r²SCAN. A nearly gapless cell's index can be a fifth from the others'.", "check_against_measurements": {"summary": "Against measurements on chalcogenide films and glasses, this method's mean error, and its root-mean-square error in a change, were: density 3% low and 4% (32 cases, and 1 with no value); Young's modulus 14% low and 20% (32 cases); index 7% high and 11% (18 cases); dielectric constant κ 4% high and 24% (8 cases, and 2 with no value); Tauc gap 22% low and 29% (27 cases). Over amorphous materials of all sorts, they were 1% high and 2% for 50 bond lengths, and 1% high and 13% for 53 coordination numbers. Between like materials the Tauc gap did no better than predicting no change. There were too few cases to judge dielectric constant κ. No formation energy or thermal conductivity was compared.", "properties": {"density": {"bar": "met", "least_change_taken_as_resolved": "10%"}, "Young's modulus": {"bar": "missed, with an error in a change of 20%, against a bar of 13% and 44% for predicting no change", "least_change_taken_as_resolved": "22%"}, "refractive index": {"bar": "missed, with an error in a change of 11%, against a bar of 3.5% and 22% for predicting no change", "least_change_taken_as_resolved": "13%"}, "mean bond length": {"bar": "missed, with an error in a change of 2.7% among films, against a bar of 2% and 22% for predicting no change", "least_change_taken_as_resolved": "4%"}, "mean coordination number": {"bar": "missed, with an error in a change of 13% (15% among films), against a bar of 10% and 69% for predicting no change", "least_change_taken_as_resolved": "17%"}}, "failed": {"Tauc gap, between like materials": "an error in a change of 29%, against a bar of 9% and 24% for predicting no change"}}, "atoms_in_the_cell": {"As": 10, "Ge": 30, "In": 20, "Te": 43}, "density_g_per_cm3": 5.657, "youngs_modulus_gpa": 31.792, "mean_coordination": 3.146, "mean_bond_length_angstrom": 2.732, "formation_energy_ev_per_atom": -0.056, "bulk_modulus_gpa": 24.253, "shear_modulus_gpa": 12.404, "failures": [], "structure_from_the_learned_potential": {"cubic_cell_side_angstrom": 14.556, "positions_angstrom": {"As": [[4.169, 1.22, 6.922], [11.646, 6.174, 3.673], [2.338, 5.946, 11.797], [5.958, 2.23, 5.64], [3.547, 1.738, 10.918], [9.8, 8.299, 5.905], [3.016, 9.199, 13.224], [1.98, 8.638, 9.689], [9.885, 8.363, 9.651], [3.773, 7.888, 11.224]], "Ge": [[5.596, 0.455, 10.57], [3.25, 2.733, 8.66], [6.664, 11.291, 14.074], [2.068, 0.045, 11.968], [5.208, 9.218, 14.415], [12.472, 11.682, 1.928], [5.9, 5.019, 2.037], [11.794, 0.139, 5.338], [1.975, 7.109, 13.944], [8.748, 13.067, 3.619], [2.148, 0.934, 5.4], [3.434, 0.254, 3.42], [8.478, 7.583, 7.789], [5.224, 14.033, 8.335], [4.039, 11.527, 5.66], [12.108, 3.756, 3.467], [1.383, 1.068, 14.113], [9.204, 10.697, 9.236], [13.582, 0.095, 14.308], [12.271, 8.487, 9.081], [3.517, 2.27, 0.102], [6.27, 8.795, 7.968], [1.079, 5.869, 3.207], [9.878, 1.393, 9.289], [8.097, 1.701, 7.009], [6.875, 1.177, 2.116], [11.352, 6.22, 6.211], [9.534, 6.441, 2.364], [0.802, 6.363, 9.535], [0.597, 3.08, 5.595]], "In": [[8.053, 8.027, 3.949], [8.09, 2.34, 13.438], [1.586, 10.465, 1.047], [0.798, 10.547, 7.388], [10.568, 9.939, 1.106], [0.263, 9.769, 11.867], [10.805, 1.865, 1.954], [6.108, 4.714, 6.499], [5.783, 12.802, 12.067], [3.874, 3.939, 12.628], [8.436, 7.995, 12.27], [12.501, 1.576, 12.171], [13.707, 7.629, 2.826], [9.315, 10.898, 6.59], [10.656, 12.019, 10.943], [14.172, 0.263, 8.171], [3.706, 7.942, 7.796], [5.047, 12.308, 1.454], [10.216, 5.328, 11.287], [13.667, 4.533, 0.011]], "Te": [[6.553, 4.768, 12.222], [5.86, 13.734, 3.795], [8.054, 10.325, 2.334], [11.128, 3.448, 14.037], [0.065, 3.496, 2.536], [8.437, 4.052, 2.161], [2.983, 12.193, 12.115], [2.317, 13.413, 1.506], [9.256, 10.867, 13.264], [13.056, 10.949, 9.672], [14.269, 10.288, 3.416], [6.775, 10.294, 10.091], [4.333, 9.619, 2.28], [13.955, 7.407, 14.507], [14.329, 13.997, 10.843], [7.635, 13.657, 7.495], [10.574, 7.235, 0.115], [6.492, 6.904, 14.518], [0.652, 2.926, 8.342], [9.352, 1.138, 4.637], [13.656, 7.657, 7.018], [10.009, 0.045, 11.745], [13.15, 7.022, 11.048], [6.514, 10.255, 5.81], [3.034, 5.978, 1.454], [11.058, 12.017, 4.647], [2.726, 9.126, 5.456], [3.875, 2.732, 2.653], [0.497, 3.215, 12.529], [11.835, 3.186, 9.838], [4.291, 5.196, 8.675], [5.659, 6.542, 4.325], [0.604, 13.45, 5.921], [8.584, 4.999, 7.842], [7.112, 2.565, 10.224], [3.705, 11.926, 8.323], [12.359, 3.223, 6.004], [13.124, 0.179, 2.348], [9.038, 14.253, 1.108], [13.657, 11.997, 14.002], [2.052, 5.353, 5.544], [11.446, 14.084, 7.979], [5.526, 0.61, 14.288]]}}, "structure_relaxed_by_dft": {"cubic_cell_side_angstrom": 14.65, "positions_angstrom": {"As": [[4.144, 1.273, 6.957], [11.814, 6.24, 3.771], [2.403, 6.042, 11.946], [5.886, 2.249, 5.585], [3.626, 1.771, 10.964], [9.799, 8.468, 5.771], [3.323, 9.217, 13.13], [2.05, 8.664, 9.735], [9.851, 8.351, 9.55], [3.941, 7.814, 11.167]], "Ge": [[5.703, 0.479, 10.717], [3.254, 2.786, 8.718], [6.877, 11.138, 14.327], [2.152, 0.043, 12.018], [5.375, 9.084, 14.465], [12.416, 11.822, 1.856], [5.885, 5.09, 2.16], [11.924, 0.025, 5.412], [1.933, 7.332, 14.075], [8.813, 13.263, 3.83], [2.075, 1.073, 5.449], [3.333, 0.235, 3.46], [8.458, 7.621, 7.607], [5.203, 14.206, 8.453], [3.977, 11.895, 5.846], [12.244, 3.811, 3.598], [1.425, 1.042, 14.173], [9.16, 10.689, 9.169], [13.717, 0.12, 14.443], [12.304, 8.519, 9.174], [3.594, 2.203, 0.133], [6.164, 8.736, 7.839], [1.212, 6.034, 3.321], [9.98, 1.29, 9.313], [7.989, 1.743, 7.049], [6.93, 1.162, 2.145], [11.399, 6.507, 6.288], [9.717, 6.346, 2.393], [0.962, 6.318, 9.727], [0.519, 3.348, 5.786]], "In": [[8.152, 8.034, 3.75], [8.234, 2.296, 13.596], [1.4, 10.455, 0.799], [0.71, 10.786, 7.594], [10.782, 9.862, 1.02], [0.284, 9.66, 12.022], [10.908, 1.905, 2.066], [6.122, 4.741, 6.463], [6.081, 12.763, 12.132], [3.83, 3.906, 12.737], [8.119, 7.875, 11.931], [12.641, 1.525, 12.32], [13.863, 7.763, 2.868], [9.13, 11.029, 6.52], [10.506, 11.955, 11.031], [14.314, 0.333, 8.278], [3.465, 7.942, 7.538], [4.968, 12.451, 1.303], [10.303, 5.322, 11.409], [13.796, 4.484, 0.152]], "Te": [[6.571, 4.612, 12.278], [5.788, 13.82, 3.751], [8.188, 10.424, 2.208], [11.228, 3.414, 14.189], [0.187, 3.608, 2.736], [8.426, 4.025, 2.266], [3.172, 12.342, 12.333], [2.262, 13.434, 1.518], [9.327, 10.528, 13.231], [13.003, 10.946, 9.985], [14.319, 10.481, 3.322], [6.705, 10.265, 10.032], [4.415, 9.699, 2.149], [13.902, 7.398, 14.61], [14.499, 14.055, 10.905], [7.6, 13.785, 7.535], [10.63, 7.13, 0.098], [6.652, 6.777, 0.054], [0.632, 3.076, 8.541], [9.482, 1.196, 4.783], [13.652, 8.045, 6.989], [10.107, 14.604, 11.762], [13.221, 6.896, 11.046], [6.367, 10.365, 5.756], [3.016, 6.0, 1.39], [11.111, 12.044, 4.711], [2.56, 9.625, 5.434], [4.005, 2.688, 2.661], [0.524, 3.256, 12.673], [11.906, 3.091, 9.979], [4.408, 5.159, 8.763], [5.716, 6.73, 4.395], [0.575, 13.599, 6.01], [8.656, 5.025, 7.688], [7.238, 2.6, 10.265], [3.651, 12.111, 8.536], [12.354, 3.215, 6.145], [13.396, 0.374, 2.374], [9.16, 14.285, 1.272], [13.593, 12.17, 14.036], [2.319, 5.537, 5.651], [11.614, 14.086, 8.05], [5.655, 0.536, 14.38]]}}, "run_times": ["melt and quench on a learned NEP in LAMMPS, and an anneal on PET-MAD-S 1.6, 6 runs (97 to 103 atoms): 942 to 1,243 s each on 4 vCPUs (AMD EPYC).", "r²SCAN+rVV10 relaxation in VASP, 6 runs (97 to 103 atoms): 496 to 2,114 s each on 16 vCPUs (AMD EPYC, Intel Xeon).", "r²SCAN response to a field in VASP, with no result: 90 s on 16 vCPUs (AMD EPYC).", "r²SCAN+rVV10 elastic constants in VASP, 6 runs (97 to 103 atoms): 616 to 1,157 s each on 16 vCPUs (AMD EPYC, Intel Xeon).", "HSE06 levels in VASP, 4 runs (97 to 103 atoms): 142 to 275 s each on 16 vCPUs (AMD EPYC, Intel Xeon).", "r²SCAN optical spectrum in VASP, 4 runs (97 to 103 atoms): 495 to 608 s each on 16 vCPUs (AMD EPYC).", "r²SCAN response to a field in VASP, 3 runs (97 to 103 atoms): 2,502 to 4,949 s each on 16 vCPUs (AMD EPYC).", "r²SCAN+rVV10 force constants in VASP, 3 runs (97 to 103 atoms): 643 to 762 s each on 16 vCPUs (AMD EPYC, Intel Xeon)."]}